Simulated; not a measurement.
{"formula": "Ag2AuNpO6", "space_group": "C2/m", "property": "refractive index and optical absorption", "method": {"name": "r²SCAN by independent particles, moved to HSE06's gap, without excitons, local fields, phonons or spin–orbit coupling", "program": "dft", "known_error": "In our tests on 54 crystals with direct gaps over 1.2 eV, it missed the refractive index measured below the gap by 3% on average, while Abbe numbers were about a quarter too high, and absorption near the edge was often only half the measured."}, "notes": ["The onsets share the error of HSE06's gap. In our three tests on gaps that end in an empty f level, HSE06 without spin–orbit coupling lay 0 to 1.1 eV above the measured optical gap.", "The remaining notes are on the crystal's structure and ground state.", "Where empty 5f levels set the gap, that in r²SCAN can be far narrower than a hybrid functional's, and we haven't tested it against measurement."], "caution": "Some of these results are doubtful; see the notes after them.", "values": {"refractive_index_at_long_wavelengths": 2.69, "electronic_permittivity": 7.26, "refractive_index_at_589_nm": 3.0, "refractive_index_at_589_nm_by_polarisation": {"nearly perpendicular to the bc plane": 2.84, "along b": 3.06, "at 9° from c": 3.09}, "birefringence_at_long_wavelengths": 0.289, "birefringence_at_589_nm": 0.251, "abbe_number": null, "onset_of_direct_absorption_at_1_per_μm_eV": 1.61, "onset_above_band_gap_eV": 0.21, "onset_of_direct_absorption_at_10_per_μm_eV": 1.83, "direct_absorption_at_589_nm_per_μm": 13, "efficiency_of_an_ideal_solar_cell_0.5_μm_thick_by_direct_absorption_percent": 25.3}, "structure": {"cell": {"a": 10.663, "b": 5.697, "c": 4.963, "beta": 111.95}, "sites": [["Ag", "4i", 0.2265, 0, 0.7032], ["Au", "2a", 0, 0, 0], ["Np", "2d", 0, 0.5, 0.5], ["O", "4i", 0.3383, 0, 0.1874], ["O", "8j", 0.0831, 0.235, 0.3104]], "relaxed_in": "r²SCAN", "starting_structure": "a calculated one from the Alexandria database"}, "ground_state": {"method": "r²SCAN", "program": "dft", "energy_above_hull_meV_per_atom": 31, "magnetic_order": "none"}, "notes_on_the_results": {"notes": ["Every transition is moved up by 1.11 eV, which makes the least direct gap 1.59 eV, as in HSE06. The band gap in HSE06 is 1.40 eV, and without phonons nothing is absorbed between the two.", "The transition across r²SCAN's least direct gap, at Γ, is forbidden or nearly so: its Kane energy 2|p|²/m is under 0.01 eV. No transition at that point up to 3.0 eV higher has a mean Kane energy of 1 eV.", "The polarisations' onsets lie close together: their spread, from where one reaches 1 per μm to where all do, is 0.08 eV.", "Up to 9 eV, the mean ε₂, smoothed by 0.1 eV, has peaks of 5.9 at 3.0 eV, 6.2 at 4.1 eV, 5.8 at 6.4 eV and 4.2 at 8.0 eV.", "Light of 589 nm lies above the direct gap, so the index there is the real part of a complex one, which we haven't tested and which can change fast with the wavelength. The mean index rises by 0.0254 from 656 to 486 nm, for an Abbe number of 78.2, which doesn't count, since the crystal absorbs at or near those wavelengths.", "Sunlight (AM1.5G) offers 32.9 mA/cm² above the band gap of 1.40 eV, of which a film 500 nm thick on a mirror, with no reflection at its front, absorbs 25.1 by direct transitions. With only the radiative loss of a perfect absorber with that gap, a film's efficiency would be 25.3%. That is as uncertain as the absorption near the edge.", "The shift exceeds the gap that it corrects, so the strength of the absorption near the edge is uncertain. With an empty 5f shell, the real absorption can begin far under HSE06's gap. UO₃'s begins about 1 eV under it (Wei et al., Chem. Sci. 16, 6744, 2025), and uranyl salts absorb from 2.5 eV (Skrodzki et al., Sci. Rep. 8, 11629, 2018), though our HSE06 gives UO₂F₂ a gap of 5.0 eV. If p, d or f levels of Au and Np form a band edge, spin–orbit coupling mixes them, which can brighten a weak or forbidden transition, though not one that parity forbids. r²SCAN misplaces the f levels of Np, so the transitions from or to them are unreliable."]}, "run_times": {"this_property": ["HSE06 single point with band energies (10 atoms, 135 k-points, bands at 8 k-points): 3.9 min on 16 vCPUs (Intel Xeon).", "r²SCAN single point with independent-particle optics, 2 runs (10 atoms, 216 k-points): 59 s (1 k-point for the optics, 25 empty bands) and 11 min (43 empty bands, k·p interpolation between the k-points) on 4 vCPUs (Intel Xeon).", "Together these used 1.8 vCPU-hours."]}}